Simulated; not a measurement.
{"formula": "MoNiAs", "space_group": "Pnma", "property": "relaxed structure and formation energy", "method": {"name": "r²SCAN", "program": "dft", "known_error": "On compounds other than oxides and halides in our tests, it missed measured formation enthalpies by 0.06 eV per atom and volumes by 1.6% on average. Its competing phases and elements may have used any of our builds. Put on one zero, their energies agreed within 0.13 meV per atom in nine of ten, but about one magnetic run in fifty ended in another state."}, "notes": ["A learned potential took the relaxation's first steps, and DFT finished it. No distortion of lower symmetry was looked for, except any that an order of spins or orbitals brings, so the crystal may be unstable against one.", "The hull is built from a list of measured and predicted phases of these elements, in the same method. Most of those were relaxed by a learned potential and then loosely by DFT, which in a few left the potential's cell as it was.", "In our tests the cohesive energies of 22 transition metals missed by 0.4 eV per atom on average, and a compound carries its elements' errors in proportion.", "The states at the Fermi level are averaged over about 0.1 eV.", "The formation energy is relative to bcc Mo, ferromagnetic fcc Ni and black As (not its usual form).", "r²SCAN can give a metal moments that are too large, or that the real one lacks, and can choose the wrong order."], "structure": {"cell": {"a": 5.96, "b": 3.821, "c": 7.093}, "sites": [["Mo", "4c", 0.02, 0.25, 0.1727], ["Ni", "4c", 0.151, 0.25, 0.5677], ["As", "4c", 0.2684, 0.25, 0.8804]], "relaxed_in": "r²SCAN", "before_relaxation": {"source": "a calculated one from the Alexandria database", "space_group": "Pnma", "cell": {"a": 5.901, "b": 3.871, "c": 7.219}, "sites": [["Mo", "4c", 0.025, 0.25, 0.1764], ["Ni", "4c", 0.1472, 0.25, 0.5641], ["As", "4c", 0.2586, 0.25, 0.8794]]}}, "values": {"formation_energy_eV_per_atom": -0.171, "energy_above_hull_meV_per_atom": 81, "cohesive_energy_eV_per_atom": 4.56, "band_gap_eV": 0.0, "states_at_fermi_level_per_eV_per_atom": 0.5, "unenhanced_sommerfeld_coefficient_mJ_per_K2_per_mol_of_atoms": 1.19, "density_g_per_cm3": 9.44, "volume_Å3_per_atom": 13.46, "magnetic_order": "ferromagnetic", "kind_of_order_is_decided_in_this_method": true, "net_moment_μB_per_formula_unit": 0.83, "dimensions_of_bonding": 3, "is_polar": false, "nearest_neighbours_Å": {"Ni–As": 2.31, "Mo–As": 2.55}, "neighbours": {"Mo": "5 As (1 at 2.55, 2 at 2.60 and 2 at 2.72 Å), 6 Ni (1 at 2.78, 4 at 2.84 and 1 at 2.91 Å) and 4 Mo (2 at 3.12 and 2 at 3.18 Å) [1 more As at 3.51 Å]", "Ni": "4 As (1 at 2.31, 1 at 2.33 and 2 at 2.38 Å), 6 Mo (1 at 2.78, 4 at 2.84 and 1 at 2.91 Å) and 2 Ni at 2.79 Å [NiAs₄ tetrahedron, angles 98 to 118°]", "As": "4 Ni (1 at 2.31, 1 at 2.33 and 2 at 2.38 Å) and 5 Mo (1 at 2.55, 2 at 2.60 and 2 at 2.72 Å)"}, "lowest_mixture_of_other_formulas": [{"formula": "Mo5As4", "space_group": "I4/m", "share_of_atoms": 0.494, "formation_energy_eV_per_atom": -0.315, "structure_is_from": "the Materials Project"}, {"formula": "Ni11As8", "space_group": "P4_12_12", "share_of_atoms": 0.27, "formation_energy_eV_per_atom": -0.309, "structure_is_from": "the Materials Project"}, {"formula": "MoNi3", "space_group": "Pmmn", "share_of_atoms": 0.236, "formation_energy_eV_per_atom": -0.054, "structure_is_from": "the Materials Project"}], "energy_above_that_mixture_meV_per_atom": 81}, "notes_on_the_results": {"notes": ["Through its 5 As, Mo shares edges with 6 Mo and 6 Ni, and corners with 8 Mo (Mo–As–Mo 135 to 138°) and 8 Ni. Through its 4 As, Ni shares edges with 6 Mo and 2 Ni, and corners with 8 Mo and 8 Ni (Ni–As–Ni 107 to 126°).", "Another structure of this formula, one built by analogy with a form of CrNiAs, in space group P-62m, lies 34 meV per atom below the crystal. That structure has a formation energy of −0.205 eV per atom and 13.3 Å³ per atom, and is listed with 9 atoms in its primitive cell. On its own mesh of k-points, that structure's gap is zero in r²SCAN."]}, "run_times": {"relaxation_and_ground_state": ["The learned potential PET-OMat, first guess at the structure, which DFT may not use (12 atoms): 12 s on 4 vCPUs (Intel Xeon).", "r²SCAN single point, 10 runs (12 atoms): from 12 s (200 k-points, light settings) to 43 s (200 k-points, spin-polarised, light settings) on 4 vCPUs (Intel Xeon), summing to 4.3 min.", "r²SCAN single point, 13 runs (spin-polarised): from 13 s (12 atoms, 200 k-points, light settings) to 2.1 min (24 atoms, 5×5×5 k-mesh, light settings) on 16 vCPUs (Intel Xeon), summing to 13 min.", "r²SCAN relaxation, 4 runs (spin-polarised): from 30 s (12 atoms, 240 k-points, 5 steps) to 3.3 min (24 atoms, 270 k-points, 6 steps) on 16 vCPUs (Intel Xeon), summing to 5.9 min.", "r²SCAN single point, 2 runs (24 atoms, 120 k-points, spin-polarised, light settings): 80 to 96 s each on 16 vCPUs (Intel Xeon).", "r²SCAN single point with band energies (12 atoms, 540 k-points, bands at 254 k-points, spin-polarised): 44 s on 16 vCPUs (Intel Xeon).", "Together these used 6.4 vCPU-hours."]}}